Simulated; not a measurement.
{"formula": "BaHo2NiO5", "space_group": "Immm", "property": "orbital make-up of the electronic states", "method": {"name": "r²SCAN+U (U = 2.4 eV on Ni), with Löwdin's projections of the states", "program": "our DFT code", "known_error": "In our tests on eleven compounds of Cr to Ni, VASP's U, which acts on other orbitals than our DFT code's, gave the d states 1 to 9 points more of the valence edge, in one made the lowest empty state another band's, and moved the d states' centre up by up to 0.4 eV and the anion's p down by up to 0.6 in the five where those were compared, while another choice of orbitals often changes a share by 10 to 60% of itself."}, "notes": ["Our DFT code projects the states on free atoms' orbitals, made orthogonal by Löwdin's method, and our own script averages over energy, so counts and shares are approximate.", "A shell's centre is the mean energy of the middle 80% of its filled states, over all its element's atoms, and its marks are the means around their 10% and 90% points. Its count includes its share of the bonds, so a formally empty shell has one too.", "What a shell has below the lowest energy that is counted, as in the 2s bands of N, O and F, is left out, so its count can be short.", "Energies are from the valence-band top, and states are counted down to −12 eV, or −17 for Ba 5p. A shell may have gaps between its marks, so its centre is a mean and needn't be a level. Weight in a distant band can pull a mark far out, and the centre too.", "The U lowers the filled states of the shell that it acts on and raises the empty ones, so these figures depend on its size.", "The shares of the highest filled and the lowest empty state are means over any states that are degenerate with them. Those within 0.3 eV can differ, since a flatter band nearby can outweigh that state.", "The rest of the states lies in shells that aren't named, such as most elements' outer s, or in no orbital, as between the atoms. Most metals' empty p shells aren't projected on, so their neighbours' counts and shares take in part of that weight.", "The empty d shell of Ba is projected on for the shares, and not for the counts.", "The d shells of Ba and Ho are wide enough to take in part of the neighbours' states, so their weight in the filled states can be too high.", "These states are calculated without spin–orbit coupling, which would split Ba 5p.", "The remaining notes are on the crystal's structure and ground state.", "Ho is calculated as trivalent, with its 4f electrons held in the core, so their moment and levels are left out. Its PAW file is pslibrary's, regenerated with an added f projector that was set by agreement with VASP.", "In our tests on oxides of divalent Mn or Ni, the gap in r²SCAN with a U was mostly too narrow, by up to 1.8 eV.", "r²SCAN+U can choose the wrong magnetic order, or give one to a crystal that really has none."], "values": {"filled_shells": {"Ba 5p": {"electrons_per_atom": 5.9, "centre_eV": -11.86, "lower_mark_eV": -12.1, "upper_mark_eV": -11.0}, "Ho 5d": {"electrons_per_atom": 1.3, "centre_eV": -3.17, "lower_mark_eV": -4.9, "upper_mark_eV": -1.6}, "Ni 3d": {"electrons_per_atom": 8.2, "centre_eV": -2.95, "lower_mark_eV": -5.2, "upper_mark_eV": -0.7}, "O 2p": {"electrons_per_atom": 5.1, "centre_eV": -2.53, "lower_mark_eV": -4.5, "upper_mark_eV": -1.0}}, "shares_within_0.3_eV_of_the_valence_band_top_percent": {"O 2p": 61, "Ni 3d": 32, "Ho 5d": 2, "Ba 5d": 1, "the rest": 4}, "shares_within_0.3_eV_of_the_conduction_band_bottom_percent": {"Ba 5d": 59, "Ho 5d": 29, "O 2p": 7, "Ni 3d": 1, "the rest": 4}, "shares_of_the_highest_filled_state_percent": {"O 2p": 64, "Ni 3d": 29, "Ho 5d": 2, "Ba 5d": 1, "the rest": 4}, "shares_of_the_lowest_empty_state_percent": {"Ba 5d": 63, "Ho 5d": 28, "O 2p": 5, "the rest": 4}}, "structure": {"cell": {"a": 3.756, "b": 5.73, "c": 11.287}, "sites": [["Ba", "2a", 0, 0, 0], ["Ho", "4j", 0.5, 0, 0.297], ["Ni", "2c", 0.5, 0.5, 0], ["O", "2d", 0.5, 0, 0.5], ["O", "8l", 0, 0.2398, 0.3497]], "relaxed_in": "r²SCAN+U (U = 2.4 eV on Ni)", "starting_structure": "a measured one from the Crystallography Open Database"}, "ground_state": {"method": "r²SCAN+U", "program": "our DFT code", "energy_above_hull_meV_per_atom": 9, "magnetic_order_without_4f_moments": "antiferromagnetic"}, "notes_on_the_results": {"notes": ["The highest energy at which Ba 5p holds most of the states is −11.41 eV, and the next band begins 4.90 eV above that."]}, "run_times": {"this_property": ["Our DFT code, r²SCAN+U single point with density of states, 2 runs (18 atoms, 100 k-points, 968-point k-mesh for the density of states, spin-polarised): 48 to 54 s each on 16 vCPUs (AMD EPYC).", "Of these, the runs added for the analysis of the shells (methods run: r²SCAN+U) used 13 vCPU-minutes.", "Of these, the runs added for the analysis of the band edges (methods run: r²SCAN+U) used 14 vCPU-minutes.", "A calculation may also rest on runs that weren't added for it."]}}